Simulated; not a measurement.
{"formula": "FeGe", "space_group": "P6/mmm", "property": "surface energy and work function", "of": {"face": "(0 0 0 1)", "terminations": ["2 Ge, with Fe3Ge at 2.04 Å beneath it as cut", "Fe3Ge, with 2 Ge at 2.04 Å beneath it as cut"]}, "method": {"name": "r²SCAN on a slab", "program": "dft", "known_error": "In our r²SCAN tests on four faces of Fe and Ni, work functions were 0.25 to 1.0 eV too low, and Fe's mean surface energy matched measurement; other magnets' are untested."}, "notes": ["The slab was started in the crystal's magnetic order, and no other was tried at the face.", "The surface stress is rough: in our test on one face of a metal, it went from 0.8 to 1.9 N/m with the mesh and the thickness.", "The moments are sizes, for each element's outermost atoms, however deep those lie. Each is within a sphere whose radius is about 0.4 of its atom's shortest bond, so a change in that bond at the face changes the value by that alone.", "The cut breaks 27.9 Fe–Ge (2.50 Å) bonds per nm², for the two new faces together.", "The slab's two sides differ, so its energy and stress are their means, and any pair of numbers is in the order of the terminations.", "The slab is bare and stoichiometric. A learned potential (PET-OMat) chose its cut and starting positions, from which r²SCAN relaxed it, with its middle held. A reconstruction may have been missed, and no other thickness was tried.", "The remaining notes are on the crystal's structure and ground state.", "r²SCAN puts the magnetic metals Cr, Fe and Co too low in energy beside many of their compounds, so one that has been made can seem unstable, most of all where that element is among its competing phases.", "r²SCAN can give a metal moments that are too large, or that the real one lacks, and can choose the wrong order."], "caution": "The crystal's structure or ground state is in some doubt; see the notes after the results.", "values": {"mean_surface_energy_J_per_m2": 1.13, "work_function_eV": [4.94, 5.03], "mean_tensile_surface_stress_averaged_over_directions_N_per_m": 2.4, "outer_atoms_move_out_from_slab_middle_A": [{"Ge": 0.1}, {"Fe": -0.04, "Ge": 0.38}], "moment_within_spheres_of_topmost_atoms_μB": [{"Fe": 2.46}, {"Fe": 2.52}], "their_moment_within_spheres_in_the_crystal_μB": [{"Fe": 2.34}, {"Fe": 2.34}]}, "structure": {"cell": {"a": 4.986, "c": 4.087}, "sites": [["Fe", "3f", 0.5, 0, 0], ["Ge", "1a", 0, 0, 0], ["Ge", "2d", "1/3", "2/3", 0.5]], "relaxed_in": "r²SCAN", "starting_structure": "a calculated one from the Materials Project", "slab": {"atoms": 24, "thickness_A": 16.3, "surface_cell": {"a": 4.99, "b": 4.99, "gamma": 120.0}}}, "ground_state": {"method": "r²SCAN", "program": "dft", "energy_above_hull_meV_per_atom": 58, "magnetic_order": "antiferromagnetic", "kind_of_order_is_decided_in_this_method": false}, "notes_on_the_results": {"notes": ["Another cut of this face gives 1.19 J/m².", "The remaining notes are on the crystal's structure and ground state.", "The magnetic order is undecided, since the lowest states are too close to rank with confidence."]}, "run_times": {"this_property": ["The learned potential PET-OMat, first guess at the structure, which DFT may not use (12 atoms): 7 s on 4 vCPUs (AMD EPYC).", "The learned potential PET-OMat, screening and relaxations of candidate slabs, 3 runs (at most 96 atoms): from 54 s (1 face) to 2.1 min (12 faces) on 16 vCPUs, summing to 4.0 min.", "r²SCAN relaxation in a fixed cell, 6 runs (spin-polarised, cell with vacuum): from 31 s (24 atoms, 64 k-points, 4 steps) to 3.6 min (48 atoms, 32 k-points, 4 steps) on 16 vCPUs (AMD EPYC), summing to 11 min.", "r²SCAN single point, 10 runs (spin-polarised): from 12 s (12 atoms, 968 k-points) to 2.8 min (48 atoms, 55 k-points, cell with vacuum) on 16 vCPUs (AMD EPYC), summing to 13 min.", "Together these used 7.5 vCPU-hours.", "These runs were for 6 cuts of its faces together."]}}